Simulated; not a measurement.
{"formula": "Nb2NiRh", "space_group": "I4/mmm", "property": "plasma frequency and Fermi velocity", "method": {"name": "r²SCAN", "program": "The DFT code and BoltzTraP2 26.3.1", "known_error": "In our tests on 28 metals, its plasma frequencies missed the measured ones by 13% in the median and were mostly too high, most of all in the magnets Fe and FeSn, at 1.7 and 2.6 times the measured."}, "notes": ["BoltzTraP2 interpolated the bands from 301 irreducible k-points. The sums over the Fermi surface are at 300 K, without spin–orbit coupling. The plasma frequency is Drude's, unscreened. All electrons are taken to have one mean free path λ, which isn't calculated. Correlations that make electrons heavier are left out."], "values": {"plasma_frequency_eV": 6.35, "rms_fermi_velocity_1e5_m_per_s": 5.3, "resistivity_times_mean_free_path_1e-16_ohm_m2": 7.09, "lowest_plasma_frequency_eV": 6.21, "highest_plasma_frequency_eV": 6.62, "resistivity_times_mean_free_path_along_best_axis_1e-16_ohm_m2": 6.32, "resistivity_times_mean_free_path_along_worst_axis_1e-16_ohm_m2": 7.54}, "structure": {"cell": {"a": 3.916, "c": 7.747}, "sites": [["Nb", "4d", 0, 0.5, 0.25], ["Ni", "2a", 0, 0, 0], ["Rh", "2b", 0, 0, 0.5]], "relaxed_in": "r²SCAN", "starting_structure": "a calculated one from the Alexandria database"}, "ground_state": {"method": "r²SCAN", "program": "dft", "energy_above_hull_meV_per_atom": 60, "magnetic_order": "none"}, "notes_on_the_results": {"notes": ["The plasma frequency is 6.21 eV in the ab plane and 6.62 along c, with a root mean square of 6.35. On their own k-mesh, these sums have 0.82 states per eV and atom at the Fermi level.", "The resistivity times λ is 7.54 × 10⁻¹⁶ Ω m² in the ab plane and 6.32 along c, with a harmonic mean of 7.09."]}, "run_times": {"this_property": ["r²SCAN single point with band energies, 3 runs (4 atoms, 800 k-points): from 9 s (bands at 114 k-points) to 21 s (bands at 320 k-points) on 4 vCPUs (Intel Xeon), summing to 51 s.", "BoltzTraP2, band interpolation and Boltzmann transport, 2 runs (4 atoms, 5 bands): 10 s (114 irreducible k-points) and 15 s (301 irreducible k-points) on 4 vCPUs (Intel Xeon).", "Together these used 5.1 vCPU-minutes."]}}